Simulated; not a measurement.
{"formula": "KLiPbF4", "space_group": "P2_1/m", "property": "spin–orbit splittings at the band edges", "method": {"name": "r²SCAN with spin–orbit coupling", "program": "dft", "known_error": "In our tests on 11 semiconductors with no atom heavier than tellurium, r²SCAN's split-off energies were typically 5% under the measured ones (in Carrier and Wei, arXiv:cond-mat/0403409), while its gaps are usually too narrow, and its spin splittings have had only one test against measurement (Sakano et al., arXiv:1205.3005)."}, "notes": ["The bands, and so the gap, were made self-consistent with spin–orbit coupling, with no atom moved.", "The crystal has an inversion, which with time reversal keeps every level twofold, so no band's spins are split.", "Coordinates of k are in the reciprocal axes of the conventional cell.", "The remaining notes are on the crystal's structure and ground state.", "Without spin–orbit coupling, the gap in r²SCAN of a halide of Tl or Pb is typically about 10% too narrow.", "With spin–orbit coupling a gap in r²SCAN is usually too narrow, so it needn't be nearer the real one than the gap without."], "structure": {"cell": {"a": 5.818, "b": 5.633, "c": 7.275, "beta": 108.86}, "sites": [["K", "2e", 0.2147, 0.25, 0.4354], ["Li", "2e", 0.7315, 0.25, 0.797], ["Pb", "2e", 0.2791, 0.25, 0.9548], ["F", "2e", 0.9255, 0.25, 0.0579], ["F", "2e", 0.9344, 0.25, 0.6557], ["F", "4f", 0.476, 0.5046, 0.2308]], "relaxed_in": "r²SCAN", "starting_structure": "a calculated one from the Alexandria database"}, "values": {"r²SCAN_gap_without_the_coupling_eV": 4.87, "r²SCAN_gap_with_the_coupling_eV": 4.47, "valence_top_at": "near k = (0.5, 0.46, 0)", "conduction_bottom_at": "near k = (0.5, 0.33, 0)", "valence_spin_splitting_meV": 0, "valence_spin_splitting_coefficient_α_eV_Å": 0, "conduction_spin_splitting_meV": 0, "conduction_spin_splitting_coefficient_α_eV_Å": 0}, "ground_state": {"method": "r²SCAN", "program": "dft", "energy_above_hull_meV_per_atom": 62, "magnetic_order": "none"}, "notes_on_the_results": {"notes": ["Without the coupling, neither edge is a threefold level that lies clear of the other bands, so no split-off energy is given."]}, "run_times": {"this_property": ["r²SCAN+SOC single point with band energies (14 atoms, 40 k-points, with a search for the band edges over many further k-points): 14 s on 16 vCPUs (Intel Xeon)."]}}